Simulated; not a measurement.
{"formula": "Pt3V2S8", "space_group": "Pbam", "property": "band gap under pressure", "method": {"name": "r²SCAN, from cells of slightly less and more volume with the shape and atoms relaxed, at 0 K", "program": "dft", "known_error": "In our tests of r²SCAN on nine mostly stiff crystals without moments, the gap's dE/d ln V was on average 1.0 eV from the measured one and its dE/dP 7 meV per GPa, though a soft crystal's error per GPa can be many times that."}, "notes": ["The slopes leave out spin–orbit coupling, which can change them."], "caution": "The crystal's structure or ground state is in some doubt; see the notes after the results.", "values": {"gap_slope_with_pressure_meV_per_GPa": -41.9, "gap_slope_with_log_volume_eV": 1.47, "least_direct_gap_slope_with_log_volume_eV": 1.17, "hydrostatic_bulk_modulus_GPa": 35.0}, "structure": {"cell": {"a": 10.292, "b": 14.273, "c": 3.407}, "sites": [["Pt", "2a", 0, 0, 0], ["Pt", "4g", 0.1333, 0.2739, 0], ["V", "4h", 0.2033, 0.8736, 0.5], ["S", "4g", 0.0412, 0.8413, 0], ["S", "4g", 0.2252, 0.9925, 0], ["S", "4h", 0.0691, 0.3757, 0.5], ["S", "4h", 0.2383, 0.7112, 0.5]], "relaxed_in": "r²SCAN", "starting_structure": "a guess, made by putting other elements into another crystal's structure, and relaxing or resizing it with learned potentials"}, "ground_state": {"method": "r²SCAN", "program": "dft", "energy_above_hull_meV_per_atom": 50, "band_gap_eV": 0.31, "band_gap_with_spin_orbit_eV": 0.29, "magnetic_order": "none"}, "notes_on_the_results": {"notes": ["With 1% less and more volume (steps of 0.01 in ln V), and the shape and atoms relaxed, the pressure changes by +0.36 and −0.34 GPa, which is a bulk modulus of 35.0 GPa. Each 1% of volume changes a by 0.53%, b by 0.34% and c by 0.13%.", "The r²SCAN gap changes by −15 meV when squeezed and by +15 meV when stretched, so dE/d ln V is 1.47 eV and dE/dP is −41.9 meV per GPa.", "The least direct gap changes by −11 meV when squeezed and by +12 meV when stretched, so its dE/d ln V is 1.17 eV and its dE/dP is −33.4 meV per GPa.", "The remaining notes are on the crystal's structure and ground state.", "In r²SCAN, a gap as narrow as this crystal's is often half the real one, or less."]}, "run_times": {"this_property": ["r²SCAN relaxation in a fixed cell, 6 runs (26 atoms, 84 k-points): from 16 s (1 step) to 97 s (5 steps) on 16 vCPUs (Intel Xeon), summing to 5.4 min.", "r²SCAN single point with band energies, 3 runs (26 atoms, 60 k-points, bands at 31 k-points): 19 to 30 s each on 16 vCPUs (Intel Xeon), summing to 79 s.", "Together these used 1.8 vCPU-hours."]}}